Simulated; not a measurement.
{"formula": "Sr2Pb7O16", "space_group": "R-3", "property": "electric field gradients and quadrupole couplings", "method": {"name": "r²SCAN", "program": "dft", "known_error": "In our tests on 74 crystals, 83 quadrupole couplings of various elements lay typically 10% from the measured ones, and within 25% four times in five, though small ones can be far off."}, "notes": ["The gradients are for atoms at rest. Vzz is the tensor's principal value of largest size. A coupling is the size of eQVzz/h, for the isotope's tabulated quadrupole moment Q (Stone, IAEA, INDC(NDS)-0833, 2021). A site's number counts its element's sites in the structure's order.", "Spin–orbit coupling is left out, which can move the gradients at and beside Pb. In our tests it moved some heavy elements' by next to nothing, and Bi's in Bi₂Se₃ by over half.", "We haven't compared a gradient at Pb1 and Pb2 with measurement, so the known error doesn't cover it."], "caution": "Some of these results are doubtful; see the notes after them.", "structure": {"cell": {"a": 6.701, "c": 27.213}, "sites": [["Sr", "6c", 0, 0, 0.3343], ["Pb", "3a", 0, 0, 0], ["Pb", "18f", 0.0039, 0.3595, 0.8847], ["O", "6c", 0, 0, 0.2368], ["O", "6c", 0, 0, 0.4301], ["O", "18f", 0.0056, 0.2895, 0.961], ["O", "18f", 0.0154, 0.2791, 0.1378]], "relaxed_in": "r²SCAN", "starting_structure": "a guess, made by putting other elements into another crystal's structure, and relaxing or resizing it with learned potentials"}, "values": {"sites": {"Sr": {"Vzz_1e21_V_per_m2": -2.42, "asymmetry": 0.0, "isotope": "87Sr", "quadrupole_coupling_size_MHz": 17.8, "highest_NQR_line_MHz": 2.97}, "Pb1": {"Vzz_1e21_V_per_m2": 13.5, "asymmetry": 0.0}, "Pb2": {"Vzz_1e21_V_per_m2": 25.7, "asymmetry": 0.25}, "O1": {"Vzz_1e21_V_per_m2": -9.03, "asymmetry": 0.0, "Vzz_axis": "along c", "isotope": "17O", "quadrupole_coupling_size_MHz": 5.59, "highest_NQR_line_MHz": 1.68}, "O2": {"Vzz_1e21_V_per_m2": -8.24, "asymmetry": 0.0, "Vzz_axis": "along c", "isotope": "17O", "quadrupole_coupling_size_MHz": 5.1, "highest_NQR_line_MHz": 1.53}, "O3": {"Vzz_1e21_V_per_m2": 10.8, "asymmetry": 0.81, "Vzz_axis": "at 20° to its shortest bond (to Pb)", "isotope": "17O", "quadrupole_coupling_size_MHz": 6.68, "highest_NQR_line_MHz": 1.82}, "O4": {"Vzz_1e21_V_per_m2": -6.46, "asymmetry": 0.23, "Vzz_axis": "at 87° to its shortest bond (to Pb)", "isotope": "17O", "quadrupole_coupling_size_MHz": 4.0, "highest_NQR_line_MHz": 1.19}}}, "ground_state": {"method": "r²SCAN", "program": "dft", "energy_above_hull_meV_per_atom": 0, "magnetic_order": "none"}, "notes_on_the_results": {"notes": ["By Löwdin's projections, O1's p orbital along the axis of Vzz holds 1.80 electrons, and the two across it 1.56 each on average; O2's p orbital along the axis of Vzz holds 1.80 electrons, and the two across it 1.57 each on average; O3's p orbital along the axis of Vzz holds 1.46 electrons, and the two across it 1.75 each on average. These counts move charge from anions to cations, so they compare only between sites with like neighbours, and to about 0.03 electron. In our tests such counts followed large changes of a gradient, but not always those of about 10%.", "Where the asymmetry is near 1, Vzz's sign and axis say little.", "The remaining notes are on the crystal's structure and ground state.", "In r²SCAN, a gap as narrow as this crystal's is often half the real one, or less."]}, "run_times": {"this_property": ["r²SCAN single point with electric field gradients (25 atoms, 196 k-points): 15 s on 16 vCPUs (Intel Xeon).", "r²SCAN single point (25 atoms, 196 k-points): 12 s on 16 vCPUs (AMD EPYC).", "Together these used 7.2 vCPU-minutes."]}}